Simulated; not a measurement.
{"formula": "FeNpBr6", "space_group": "P-31m", "property": "magnetic ordering temperature, exchange couplings and magnons", "method": {"name": "r²SCAN+U+rVV10 (U = 2.5 eV on Fe) fit to collinear orders' energies, with a classical Monte Carlo", "program": "The DFT code and UppASD 6.0.2", "known_error": "On oxides and fluorides with a U it was mostly too low, and came within a quarter of the measured ordering temperature for 7 of 9 in our first test but only 1 of 11 in a second, where it gave 0.1 to 2 times the measured one, and it was far too high for a ferromagnetic iodide."}, "notes": ["These values belong to the calculated collinear order, which may well not be the real one, and another order would have others.", "The couplings are from the energies of collinear orders, with the relaxed crystal held. 15 runs were made, in cells of up to 32 atoms. The k-meshes have 8 to 32 points.", "The Curie–Weiss temperature is much rougher than an ordering temperature, and can have the wrong sign where couplings compete.", "With a U the couplings and magnons may still be too strong. Classical spins order too low, which can hide that in the temperature.", "The remaining notes are on the crystal's structure and ground state.", "A partly filled 5f shell has several states in r²SCAN, and a calculation can end in one that is up to 0.1 eV per atom above the lowest, with another gap and another ranking of the magnetic orders.", "The ground state's moments on neptunium are the spins alone, without the orbital moments that spin–orbit coupling brings. The real moments on neptunium, and their order, may be quite different, or they may vanish.", "r²SCAN puts the filled 5f levels of neptunium too high and the empty ones too low, so the real gap may be much wider than r²SCAN's, as it was by 1.5 to 2 eV in our tests of three dioxides.", "r²SCAN+U+rVV10 can choose the wrong magnetic order, or give one to a crystal that really has none."], "caution": "Some of these results are doubtful; see the notes after them.", "values": {"neel_temperature_K": null}, "structure": {"cell": {"a": 6.672, "c": 6.571}, "sites": [["Fe", "1a", 0, 0, 0], ["Np", "1b", 0, 0, 0.5], ["Br", "6k", 0.321, 0, 0.2338]], "relaxed_in": "r²SCAN+U+rVV10 (U = 2.5 eV on Fe)", "starting_structure": "a calculated one from the Alexandria database"}, "ground_state": {"method": "r²SCAN+U+rVV10", "program": "dft", "energy_above_hull_meV_per_atom": 0, "magnetic_order": "antiferromagnetic"}, "notes_on_the_results": {"notes": ["The fit is too poor for any of the figures below to be given as a value. Such a misfit comes from couplings of more than two spins, from orbitals that are filled differently in different orders, or from longer couplings than could be fitted.", "They are fitted to E = −Σ J e·e over pairs of unit vectors, so a positive J favours parallel spins. There are 7 couplings, out to 7.4 Å, which take in those of longer bonds. Of the couplings, 6 are too small to tell from none, and taken as none. The fit misses the energies by 23 meV per spin, where those energies span 67 meV per spin. The spins are Fe 4.0 and Np 3.0 μB, by the orders' net moments. Spin–orbit coupling is left out, and the functional describes the f moments of Np badly, so what follows may be far from the truth.", "The chief couplings in meV, each with the first atom's number of such neighbours and how their spins lie: Fe–Np −2.74 (6 at 7.44 Å, 33% opposed).", "All of one atom's couplings add up to: Fe −5.48, Np −5.48 meV. In such a sum each counts as positive where it favours this order. In the model, parallel spins lie 5.5 meV per spin above this order, with the structure held.", "Cooled in UppASD, the model ends in a spiral or canted state, 11 meV per spin below this order. In that state the Fe–Np pairs at 7.44 Å that are parallel in this order have a mean cosine of −1.00. The gain is under twice what the fit misses its own energies by, so it doesn't show which state is really lower.", "In a classical Monte Carlo (UppASD) the cooled state orders at 46 K, against 64 K in mean field. That state isn't the collinear order that was calculated. The Curie–Weiss temperature is −61 K for these classical spins.", "With the same couplings, quantum spins that all had one S would have mean-field and Curie–Weiss temperatures (S + 1)/S times as large as these classical ones. But the model's moments differ in size, and if the real spins do too, no such factor holds.", "The remaining notes are on the crystal's structure and ground state.", "The crystal's relaxation began in space group C2/m with 8 atoms in the primitive cell, and ended within 0.03 Å of the higher symmetry of space group P-31m."]}, "run_times": {"this_property": ["r²SCAN+U+rVV10 single point, 13 runs (spin-polarised): from 28 s (16 atoms, 18 k-points) to 9.1 min (32 atoms, 8 k-points) on 16 vCPUs, summing to 29 min.", "r²SCAN+U+rVV10 single point, 2 runs (8 atoms, 32 k-points, spin-polarised): 65 s to 3.2 min each on 4 vCPUs (Intel Xeon).", "UppASD, classical Heisenberg Monte Carlo temperature scan with the model's ground state (4 spins and 12 couplings per cell, supercells of some thousands of spins): 20 s on 16 vCPUs (AMD EPYC).", "Together these used 8.1 vCPU-hours."]}}